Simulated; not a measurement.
{"formula": "Cu2MgSiTeSe3", "space_group": "Cm", "property": "point defect", "of": {"defect": "Li on Mg's site"}, "method": {"name": "HSE06 supercell at one k-point, with the atoms held where r²SCAN left them after a search in PBEsol, and corrected for its size", "program": "VASP 6.6.1, with our DFT code for the band gap and the permittivities, and pydefect 0.10.1 for the correction"}, "notes": ["Charges from +1 to −1 were calculated, in a supercell of 48 atoms whose images lie 10.7 Å apart. There, at one mean-value k-point, away from Γ, VASP relaxed seven defect structures with PBEsol, and then, with r²SCAN, the best at each charge that the defect held. A relaxation stops, often at its first step in the second functional, once it is predicted to gain under 4 meV more in the first or 8 meV in the second, and that gain is counted. One that runs out of steps may have up to 50 meV left. The size correction (after Kumagai and Oba) uses a static permittivity of 9.5 to 10.0 by axis.", "Only the nearest neighbours are listed, so longer bonds may be left out.", "A shallow level's depth isn't the hybrid's own, since the model takes its mass and permittivity from the study in r²SCAN.", "The remaining notes are on the crystal's structure and ground state.", "r²SCAN puts Cu's and Ag's filled d levels too high, so such a compound's gap is typically 0.6 to 1.1 eV too narrow, and can close."], "caution": "Some of these results are doubtful; see the notes after them.", "values": {"host_band_gap_eV": 1.78, "stable_charges": [0, -1], "transition_levels": [{"charges": "0/-1", "above_valence_band_eV": 0.08, "below_conduction_band_eV": 1.7, "kind": "shallow acceptor"}]}, "structure": {"cell": {"a": 8.221, "b": 8.182, "c": 6.846, "beta": 125.95}, "sites": [["Cu", "4b", 0, 0.2374, 0], ["Mg", "2a", 0.4959, 0, 0.4671], ["Si", "2a", 0.9797, 0, 0.4823], ["Te", "2a", 0.3571, 0, 0.7535], ["Se", "2a", 0.885, 0, 0.7397], ["Se", "4b", 0.3611, 0.2746, 0.2292]], "relaxed_in": "r²SCAN", "starting_structure": "a calculated one from the Open Quantum Materials Database"}, "ground_state": {"method": "r²SCAN", "program": "our DFT code", "energy_above_hull_meV_per_atom": 49, "magnetic_order": "none"}, "notes_on_the_results": {"notes": ["VASP then ran HSE06 on two of the defect's structures and on the perfect cell, with the atoms held. Those are the states that were stable in r²SCAN or might become so, and the hybrid hasn't tested any other charge. The valence-band top is the perfect cell's highest level, moved by r²SCAN's step from its k-point to the true top, and the gap of 1.8 eV is HSE06's by our DFT code. These values leave out spin–orbit coupling, which narrows the ground state's gap by 0.04 eV.", "As the Fermi level rises through the gap, the defect's charge goes from 0 to −1. (0/−1) is shallow: no deeper state of its hole was found, and a hydrogen-like model with a calculated band mass of 0.56 free-electron masses binds it by roughly 0.08 eV. No positive state was found to be stable in the gap.", "Counting from the valence-band top, the study from r²SCAN's energies, in the same gap, has (0/−1) shallow, about 0.08 eV from the valence-band top by a hydrogen-like model.", "At a charge of −1, it has 3 Se at 2.53 to 2.57 Å and 1 Te at 2.75 Å, where Mg had 3 Se at 2.60 Å and 1 Te at 2.79 Å.", "In HSE06 some of the charge is in a band at a charge of 0, so that state is left out.", "These further numbers aren't settled. A state at a charge of 0 isn't counted, since some of the charge is in a band. If it is counted, then by HSE06's own states, at 0 and −1, (0/−1) lies 0.13 eV above the valence-band top. The energy of so spread a hole depends on the cell. At its one k-point, the perfect crystal's highest filled level lies 0.19 eV below the valence-band top, and the hole gains up to 0.12 eV by exchange with itself."], "on_the_method": {"known_error": "Only two deep acceptors' levels were checked, which were 0.06 and 0.13 eV deeper than measured."}}, "run_times": {"this_property": ["Our DFT code, r²SCAN single point (8 atoms, 60 k-points): 10 s on 4 vCPUs (AMD EPYC).", "Our DFT code, HSE06 single point with band energies (8 atoms, 75 k-points, bands at 4 k-points): 1.7 min on 16 vCPUs (AMD EPYC).", "Our DFT code, r²SCAN single point with band energies (8 atoms, 5×5×5 k-mesh, bands at 4 k-points): 16 s on 4 vCPUs (AMD EPYC).", "Our DFT code, r²SCAN DFPT Γ-point phonons, permittivity and Born charges with their ground state (8 atoms, 128 k-points, 432-point k-mesh for the density and further k-points of its own for the field's response): 2.3 min on 16 vCPUs (AMD EPYC).", "pydefect, finite-size charge corrections, 7 runs: 2 to 5 s each on 4 vCPUs, summing to 25 s.", "Its runs, timed or not, include those on the perfect crystal, and the semilocal search for the defect's structures."]}}